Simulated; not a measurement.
{"property": "core-level binding energies and their shifts (XPS)", "surface": "fluorinated monoclinic HfO₂(-111), with 18.3 F per nm²", "species": "Hf(NEtMe)4 (tetrakis(ethylmethylamido)hafnium), adsorbed whole. 1 of its N is bonded to 1 Hf of the surface; its Hf is bonded to 1 F of the surface. Within the slab 2 Hf–O and 5 Hf–F bonds opened and 1 Hf–O and 1 Hf–F bonds formed.", "structure_from": "r²SCAN+rVV10 in our DFT code relaxed it, after a search with a learned potential. It's a structure in which the adsorbate stays whole, but not the lowest. In that functional it lies at -1.62 eV from the clean slab and the free adsorbate.", "series": ["Core levels after adsorption of compounds of Hf on fluorinated monoclinic HfO₂(-111), with 18.3 F per nm², changing the ligands", "Core levels after adsorption of Hf(NEtMe)4 on fluorinated crystalline oxides, changing the oxide", "Core levels after adsorption of Hf(NEtMe)4 on monoclinic HfO₂(-111), changing how the surface is ended"], "slab": "The slab was cut from the bulk crystal, with 3 trilayers, of which the lowest is held. Some of the top layer's O were each exchanged for two F, at places that were sought with the learned potential PET-MAD and ranked in r²SCAN+rVV10. That layer is an oxyfluoride, with about a quarter of the F below the surface. Its back has the same ending, which is held too. Here its cell has 48 F, 37 Hf, 48 O, 12 C, 4 N and 32 H in all, on 1.31 nm², which makes 0.76 of the added species per nm². The clean face is metastable, as a rearranged form of a slab of 132 atoms lies about 2.0 eV lower in r²SCAN+rVV10.", "definition": "A binding energy is the energy that takes one electron out of that atom's core shell, with the other electrons relaxed and the nuclei held, as in the main line of an X-ray photoelectron spectrum (XPS). It counts from the clean face's vacuum level, with the substrate's own lines held where they are on the clean face, as spectra are aligned in practice. A measured spectrum counts from the sample's Fermi level, and so lies several eV lower, so it's the distances between the lines here, the substrate's included, that compare with one. A shift is this line less the other, so that a positive one is a higher binding energy. Its initial-state part is the change in the depth of the shell's Kohn–Sham level without a hole, and its final-state part is the rest, which is negative where the hole is better screened. Satellites, multiplets and vibrations are left out.", "method": "Plane-wave PAW DFT in VASP 6.6.1, in r²SCAN, HSE06 and PBEsol, all on that one structure, with a cutoff of 450 eV, real-space projectors, Gaussian smearing of 0.05 eV, the Γ point, and the Coulomb kernel cut off across the vacuum. The PAW files are F, Hf_sv_GW, O, C, N_GW and H. Each energy is the difference of two self-consistent total energies, with and without the hole (ΔSCF). The hole is spherical and has no spin, and the rest of the core is frozen. The runs have no spin. The electron leaves the slab. Our own classical correction turns the thin slab, with a hole in every cell, into a thick solid with one hole. It treats the hole as a charge in a layered dielectric (after Komsa and Pasquarello, Phys. Rev. Lett. 110, 095505, 2013), whose permittivity is the slab's own answer to a field in r²SCAN. With a hole the bands' fillings are held, with few or no empty bands, so VASP's warnings of too few bands and of their order are expected. The energy is minimised until a step gains under 3 meV, or for at most 16 steps (twice, if those still gain over 30), in PBEsol from the ground state's orbitals, and then in each other functional from the last one's. That aims at the state which grows out of the ground state, though where the hole pulls an empty level down, electrons can drift into it. Charges are Bader's, from critic2, and count the hole's own. They're only a rough guide to a shift, since a hole makes its atom's basin swell, and the border between two atoms of one element moves easily. So a species' gain of Bader electrons overstates what the hole draws from the slab, most of all where its atom is bonded to the surface. A bond here is a distance within about 0.4 Å of the sum of two covalent radii.", "scale": "The calculation gives only differences, so each functional is made to match one measured line of each element, which no shift depends on: Hf 4f7/2 at 14.2 eV from the Fermi level in hafnium (as given by the X-Ray Data Booklet), with HSE06 made to match r²SCAN on HfCl4 gas instead; N 1s at 405.52 eV in NH3 gas (as given by Jana and Herbert, 2023); C 1s at 290.84 eV in CH4 gas (as given by Wang and Chong, 2025); F 1s at 694.31 eV in HF gas (as given by Beach, 1985); O 1s at 539.9 eV in H2O gas (as given by Ozaki et al., 2016). ", "known_errors": "Our lab check was on OH, water and small molecules on oxides, half of them on TiO₂. r²SCAN missed 14 measured shifts between two lines of one element in one sample by 0.30 eV on average, or 11% of their mean size (HSE06 by 0.31 eV and PBEsol by 0.29 eV), and by 1.1 at most, and had the right sign in 14 of the 14 of 0.2 eV or more. It missed 4 distances between lines of unlike elements by 0.34 eV on average, or 0.16% (HSE06 by 0.26 eV and PBEsol by 0.53 eV), and by 0.5 at most. That met our own marks. It had no case like this one, with such a species on this sort of substrate, so these values' errors may be larger. A transition metal's own line in a compound is less sure: r²SCAN missed 6 measured shifts of Ti, Cr, Fe and Co between gases by 0.45 eV on average, or 18% (HSE06 by 0.30 eV). The scale of Hf is set in a metallic crystal, and carries over to other materials less well. On such scales r²SCAN's binding energies of gases were off from measurements by -0.1 to +0.1 eV for Sn, -1.2 to -0.3 eV for Ti, -1.1 to -0.3 eV for Cr, +0.3 to +0.4 eV for Fe and +0.2 to +0.9 eV for Co (at most 0.3%), and no other element was tested. A distance between such a line and another element's has that error too, and shifts between like compounds should be surer. On the molecules by which we chose the PAW files, r²SCAN's shifts differed on average from those of all-electron PySCF, whose whole core relaxes, by 0.04 eV for Hf (2%; 3 molecules; 0.25 eV in the final-state part alone), 0.04 eV for N (1%; 8 molecules; 0.02 eV in the final-state part alone), 0.05 eV for C (1%; 10 molecules; 0.03 eV in the final-state part alone), 0.03 eV for F (3%; 8 molecules; 0.01 eV in the final-state part alone) and 0.03 eV for O (2%; 8 molecules; 0.05 eV in the final-state part alone). In tests on a few insulators and semiconductors, a line moved by 0.03 eV on average and 0.16 at most with the holes twice as far apart, at the same coverage (21 holes, in PBEsol); by 0.03 eV on average and 0.10 at most with a thicker slab (9 holes, in PBEsol); by 0.01 eV on average and 0.08 at most with a finer k-mesh (15 holes, in PBEsol); by 0.03 eV on average and 0.13 at most with a cutoff of 600 eV and exact projectors (9 holes, in r²SCAN). Between our thin slabs of one compound, the distance of the substrate's own lines from each other varies by up to about 0.4 eV (0.7 in SrTiO₃). No shift of a surface species from a free molecule was checked against measurements, and such a one also has the error of the face's vacuum level. The lines are for this coverage, and include the field of the species in the other cells. In three PBEsol tests outside metals, a quarter of the coverage moved a line by 0.14 to 0.37 eV, or 14 to 27% of the species' change to the vacuum level. A line also depends on its structure: bonds 0.02 Å shorter moved one molecule's Hf 4f by 0.22 eV.", "not_calculated": "The lines of 3 further sorts of atom in or beside the species.", "substrate": {"about": "Its own lines are of a hole on one atom near the clean slab's middle, which is only 5 Å under its outermost atoms, moved by their initial-state shifts to the mean of that element's atoms there.", "binding_energy_eV": {"Hf 4f7/2": {"r²SCAN": 23.8, "HSE06": 23.9, "PBEsol": 23.3}, "O 1s": {"r²SCAN": 537.84, "HSE06": 537.95, "PBEsol": 537.83}}, "standard_deviation_of_those_atoms'_levels_in_r²SCAN_eV": {"Hf": 0.08, "O": 0.21}, "electronic_permittivity_in_the_slab's_middle_in_r²SCAN": 4.4, "change_of_the_vacuum_level_from_the_clean_face's_in_r²SCAN_eV": -1.64}, "lines": [{"line": "Hf 4f7/2", "atom": "Hf1", "which_is": "Hf in Hf(NEtMe)4, bonded to 4 N, and to F of the surface", "atoms_like_it_with_itself": 1, "bond_lengths_ang": {"N": [2.0, 2.01, 2.03, 2.38], "surface F": [2.38]}, "height_over_the_clean_face's_outermost_heavy_atom_ang": 2.8, "binding_energy_eV": {"r²SCAN": 21.61, "HSE06": 21.65, "PBEsol": 21.26}, "shifts": [{"from": "the substrate's own line", "eV": {"r²SCAN": -2.2, "HSE06": -2.25, "PBEsol": -2.03}, "initial-state_part_in_r²SCAN_eV": -2.23, "final-state_part_in_r²SCAN_eV": 0.03}, {"from": "free Hf(NEtMe)4's Hf bonded to 4 N", "eV": {"r²SCAN": 1.47, "HSE06": 1.52, "PBEsol": 1.4}, "initial-state_part_in_r²SCAN_eV": 2.23, "final-state_part_in_r²SCAN_eV": -0.76}], "in_r²SCAN": {"bader_charge_without_and_with_the_hole_e": [2.33, 2.32], "species'_gain_of_bader_electrons_with_the_hole": 0.1, "correction_for_the_hole's_images_already_included_eV": 3.15}}, {"line": "N 1s", "atom": "N2", "which_is": "N in Hf(NEtMe)4, bonded to 2 C and Hf, and to Hf of the surface", "atoms_like_it_with_itself": 1, "bond_lengths_ang": {"C": [1.48, 1.48], "Hf": [2.38], "surface Hf": [2.13]}, "height_over_the_clean_face's_outermost_heavy_atom_ang": 2.0, "binding_energy_eV": {"r²SCAN": 405.08, "HSE06": 405.23, "PBEsol": 405.15}, "shifts": [{"from": "free Hf(NEtMe)4's N bonded to 2 C and Hf", "eV": {"r²SCAN": 2.31, "HSE06": 2.4, "PBEsol": 2.19}, "initial-state_part_in_r²SCAN_eV": 3.11, "final-state_part_in_r²SCAN_eV": -0.8}], "in_r²SCAN": {"bader_charge_without_and_with_the_hole_e": [-1.31, -1.22], "species'_gain_of_bader_electrons_with_the_hole": 0.22, "correction_for_the_hole's_images_already_included_eV": 3.03}}, {"line": "C 1s", "atom": "C3", "which_is": "C in Hf(NEtMe)4, bonded to 3 H and N", "atoms_like_it_with_itself": 2, "bond_lengths_ang": {"H": [1.09, 1.1, 1.1], "N": [1.46]}, "height_over_the_clean_face's_outermost_heavy_atom_ang": 1.6, "binding_energy_eV": {"r²SCAN": 291.16, "HSE06": 291.22, "PBEsol": 291.09}, "shifts": [{"from": "free Hf(NEtMe)4's C bonded to 3 H and N (the mean of 4 such atoms, at 290.79 eV in r²SCAN, which lie from 290.73 to 290.92)", "eV": {"r²SCAN": 0.37, "HSE06": 0.4, "PBEsol": 0.33}, "initial-state_part_in_r²SCAN_eV": 1.27, "final-state_part_in_r²SCAN_eV": -0.9}], "in_r²SCAN": {"bader_charge_without_and_with_the_hole_e": [0.36, -0.76], "species'_gain_of_bader_electrons_with_the_hole": 0.05, "correction_for_the_hole's_images_already_included_eV": 3.04}}, {"line": "C 1s", "atom": "C4", "which_is": "C in Hf(NEtMe)4, bonded to 3 H and N", "atoms_like_it_with_itself": 2, "bond_lengths_ang": {"H": [1.09, 1.1, 1.1], "N": [1.45]}, "height_over_the_clean_face's_outermost_heavy_atom_ang": 5.4, "binding_energy_eV": {"r²SCAN": 291.94, "HSE06": 292.0, "PBEsol": 291.88}, "shifts": [{"from": "free Hf(NEtMe)4's C bonded to 3 H and N (the mean of 4 such atoms, at 290.79 eV in r²SCAN, which lie from 290.73 to 290.92)", "eV": {"r²SCAN": 1.15, "HSE06": 1.19, "PBEsol": 1.12}, "initial-state_part_in_r²SCAN_eV": 1.83, "final-state_part_in_r²SCAN_eV": -0.68}], "in_r²SCAN": {"bader_charge_without_and_with_the_hole_e": [0.38, -0.76], "species'_gain_of_bader_electrons_with_the_hole": 0.09, "range_of_the_like_atoms'_initial-state_shifts_from_this_one_eV": [0.0, 0.4], "correction_for_the_hole's_images_already_included_eV": 3.32}}, {"line": "N 1s", "atom": "N5", "which_is": "N in Hf(NEtMe)4, bonded to 2 C and Hf", "atoms_like_it_with_itself": 3, "bond_lengths_ang": {"C": [1.46, 1.46], "Hf": [2.01]}, "height_over_the_clean_face's_outermost_heavy_atom_ang": 2.7, "binding_energy_eV": {"r²SCAN": 403.71, "HSE06": 403.79, "PBEsol": 403.84}, "shifts": [{"from": "free Hf(NEtMe)4's N bonded to 2 C and Hf", "eV": {"r²SCAN": 0.96, "HSE06": 0.98, "PBEsol": 0.91}, "initial-state_part_in_r²SCAN_eV": 1.77, "final-state_part_in_r²SCAN_eV": -0.81}], "in_r²SCAN": {"bader_charge_without_and_with_the_hole_e": [-1.28, -1.19], "species'_gain_of_bader_electrons_with_the_hole": 0.08, "range_of_the_like_atoms'_initial-state_shifts_from_this_one_eV": [-0.13, 0.13], "correction_for_the_hole's_images_already_included_eV": 3.12}}, {"line": "C 1s", "atom": "C6", "which_is": "C in Hf(NEtMe)4, bonded to 2 H, N and C", "atoms_like_it_with_itself": 3, "bond_lengths_ang": {"H": [1.09, 1.1], "N": [1.46], "C": [1.53]}, "height_over_the_clean_face's_outermost_heavy_atom_ang": 3.7, "binding_energy_eV": {"r²SCAN": 291.65, "HSE06": 291.72, "PBEsol": 291.63}, "shifts": [{"from": "free Hf(NEtMe)4's C bonded to 2 H, N and C", "eV": {"r²SCAN": 0.84, "HSE06": 0.86, "PBEsol": 0.8}, "initial-state_part_in_r²SCAN_eV": 1.55, "final-state_part_in_r²SCAN_eV": -0.71}], "in_r²SCAN": {"bader_charge_without_and_with_the_hole_e": [0.44, -0.72], "species'_gain_of_bader_electrons_with_the_hole": 0.06, "range_of_the_like_atoms'_initial-state_shifts_from_this_one_eV": [-0.39, 0.11], "correction_for_the_hole's_images_already_included_eV": 3.19}}, {"line": "C 1s", "atom": "C7", "which_is": "C in Hf(NEtMe)4, bonded to 2 H, N and C", "atoms_like_it_with_itself": 1, "bond_lengths_ang": {"H": [1.09, 1.1], "N": [1.48], "C": [1.52]}, "height_over_the_clean_face's_outermost_heavy_atom_ang": 2.7, "binding_energy_eV": {"r²SCAN": 292.42, "HSE06": 292.52, "PBEsol": 292.34}, "shifts": [{"from": "free Hf(NEtMe)4's C bonded to 2 H, N and C", "eV": {"r²SCAN": 1.6, "HSE06": 1.66, "PBEsol": 1.5}, "initial-state_part_in_r²SCAN_eV": 2.4, "final-state_part_in_r²SCAN_eV": -0.8}], "in_r²SCAN": {"bader_charge_without_and_with_the_hole_e": [0.33, -0.78], "species'_gain_of_bader_electrons_with_the_hole": 0.12, "correction_for_the_hole's_images_already_included_eV": 3.07}}, {"line": "C 1s", "atom": "C8", "which_is": "C in Hf(NEtMe)4, bonded to 3 H and C", "atoms_like_it_with_itself": 3, "bond_lengths_ang": {"H": [1.09, 1.09, 1.09], "C": [1.53]}, "height_over_the_clean_face's_outermost_heavy_atom_ang": 4.6, "binding_energy_eV": {"r²SCAN": 290.94, "HSE06": 290.99, "PBEsol": 290.92}, "shifts": [{"from": "free Hf(NEtMe)4's C bonded to 3 H and C", "eV": {"r²SCAN": 0.84, "HSE06": 0.87, "PBEsol": 0.81}, "initial-state_part_in_r²SCAN_eV": 1.51, "final-state_part_in_r²SCAN_eV": -0.67}], "in_r²SCAN": {"bader_charge_without_and_with_the_hole_e": [0.06, -1.09], "species'_gain_of_bader_electrons_with_the_hole": 0.07, "range_of_the_like_atoms'_initial-state_shifts_from_this_one_eV": [-0.26, 0.1], "correction_for_the_hole's_images_already_included_eV": 3.26}}, {"line": "C 1s", "atom": "C9", "which_is": "C in Hf(NEtMe)4, bonded to 3 H and C", "atoms_like_it_with_itself": 1, "bond_lengths_ang": {"H": [1.09, 1.09, 1.1], "C": [1.52]}, "height_over_the_clean_face's_outermost_heavy_atom_ang": 2.4, "binding_energy_eV": {"r²SCAN": 291.77, "HSE06": 291.84, "PBEsol": 291.68}, "shifts": [{"from": "free Hf(NEtMe)4's C bonded to 3 H and C", "eV": {"r²SCAN": 1.67, "HSE06": 1.73, "PBEsol": 1.58}, "initial-state_part_in_r²SCAN_eV": 2.48, "final-state_part_in_r²SCAN_eV": -0.81}], "in_r²SCAN": {"bader_charge_without_and_with_the_hole_e": [0.0, -1.13], "species'_gain_of_bader_electrons_with_the_hole": 0.08, "correction_for_the_hole's_images_already_included_eV": 3.06}}, {"line": "Hf 4f7/2", "atom": "Hf10", "which_is": "surface Hf bonded to 4 F and O, and to N of the species", "atoms_like_it_with_itself": 1, "bond_lengths_ang": {"F": [1.9, 1.99, 2.16, 2.17], "O": [2.09], "species N": [2.13]}, "height_over_the_clean_face's_outermost_heavy_atom_ang": 0.1, "doubt": "Its energy was slow to settle, probably as electrons drifted into a level that the hole pulls down. So every functional's value may include some or all of that transfer, and a measured line may be split, or lie higher. ", "binding_energy_eV": {"r²SCAN": 24.15, "HSE06": 24.36, "PBEsol": 23.7}, "shifts": [{"from": "the substrate's own line", "eV": {"r²SCAN": 0.35, "HSE06": 0.46, "PBEsol": 0.4}, "initial-state_part_in_r²SCAN_eV": 0.04, "final-state_part_in_r²SCAN_eV": 0.31}], "in_r²SCAN": {"bader_charge_without_and_with_the_hole_e": [2.67, 2.77], "correction_for_the_hole's_images_already_included_eV": 2.97}}, {"line": "F 1s", "atom": "F11", "which_is": "surface F bonded to Hf, and to Hf of the species", "atoms_like_it_with_itself": 1, "bond_lengths_ang": {"Hf": [1.99], "species Hf": [2.38]}, "height_over_the_clean_face's_outermost_heavy_atom_ang": 0.4, "binding_energy_eV": {"r²SCAN": 692.01, "HSE06": 692.02, "PBEsol": 691.86}, "in_r²SCAN": {"bader_charge_without_and_with_the_hole_e": [-0.74, -0.01], "correction_for_the_hole's_images_already_included_eV": 2.95}}, {"line": "O 1s", "atom": "O12", "which_is": "surface O bonded to 3 Hf", "atoms_like_it_with_itself": 2, "bond_lengths_ang": {"Hf": [2.01, 2.07, 2.1]}, "height_over_the_clean_face's_outermost_heavy_atom_ang": -3.2, "binding_energy_eV": {"r²SCAN": 537.65, "HSE06": 537.79, "PBEsol": 537.63}, "shifts": [{"from": "the substrate's own line", "eV": {"r²SCAN": -0.19, "HSE06": -0.15, "PBEsol": -0.2}, "initial-state_part_in_r²SCAN_eV": -0.18, "final-state_part_in_r²SCAN_eV": -0.01}], "in_r²SCAN": {"bader_charge_without_and_with_the_hole_e": [-1.27, -0.77], "correction_for_the_hole's_images_already_included_eV": 2.6}}, {"line": "F 1s", "atom": "F13", "which_is": "surface F bonded to 2 Hf", "atoms_like_it_with_itself": 2, "bond_lengths_ang": {"Hf": [2.14, 2.16]}, "height_over_the_clean_face's_outermost_heavy_atom_ang": -0.3, "binding_energy_eV": {"r²SCAN": 692.32, "HSE06": 692.35, "PBEsol": 692.15}, "in_r²SCAN": {"bader_charge_without_and_with_the_hole_e": [-0.75, -0.01], "range_of_the_like_atoms'_initial-state_shifts_from_this_one_eV": [0.0, 0.29], "correction_for_the_hole's_images_already_included_eV": 2.83}}, {"line": "F 1s", "atom": "F14", "which_is": "surface F bonded to 2 Hf", "atoms_like_it_with_itself": 1, "bond_lengths_ang": {"Hf": [2.04, 2.16]}, "height_over_the_clean_face's_outermost_heavy_atom_ang": -1.4, "binding_energy_eV": {"r²SCAN": 692.96, "HSE06": 693.03, "PBEsol": 692.76}, "in_r²SCAN": {"bader_charge_without_and_with_the_hole_e": [-0.73, 0.0], "correction_for_the_hole's_images_already_included_eV": 2.71}}], "agreement_of_the_functionals": {"shifts_whose_sign_they_agree_on": 12, "shifts_whose_sign_they_disagree_on": 0, "their_mean_span": "0.11 eV, or 10% of the shifts' mean size"}, "clean_face's_top_atoms'_binding_energies_in_r²SCAN_eV": ["F bonded to Hf, 0.0 Å deep: 690.96", "Hf bonded to 5 F and 3 O, 1.8 Å deep: 24.59", "O bonded to 3 Hf, 1.9 Å deep: 538.40", "F bonded to 2 Hf, 0.9 Å deep: 692.22", "F bonded to 3 Hf, 1.4 Å deep: 693.89", "Hf bonded to 5 F and 4 O, 2.1 Å deep: 25.17", "Hf bonded to 3 O and 4 F, 2.2 Å deep: 24.73", "Hf bonded to 3 F and 4 O, 2.7 Å deep: 24.60"], "structure": {"about": "In Å, with z along the outward normal. The atoms with lines are numbered, and the rest of the species and the slab's nearest atoms follow.", "cell_ang": [[11.87, 0.0, 0.0], [-4.945, 11.033, 0.0], [0.0, 0.0, 29.0]], "atoms": ["Hf1 0.00 0.00 0.00", "N2 1.22 -1.89 -0.78", "C3 0.62 2.72 -1.16", "C4 1.52 -0.65 2.57", "N5 0.86 1.82 -0.04", "C6 1.72 2.42 0.96", "C7 2.34 -2.57 -0.09", "C8 1.02 3.45 1.84", "C9 3.67 -1.88 -0.34", "Hf10 1.81 -1.16 -2.69", "F11 0.17 -0.09 -2.37", "O12 -0.09 0.18 -5.99", "F13 1.99 -3.29 -3.06", "F14 0.87 1.95 -4.21", "C -3.15 2.26 0.66", "C -2.67 1.44 -0.54", "N -1.99 0.20 -0.16", "C -2.92 -0.90 0.05", "H -3.80 1.67 1.31", "H -2.29 2.60 1.25", "H -3.70 3.14 0.32", "H -2.01 2.06 -1.14", "H -3.52 1.19 -1.18", "H -2.40 -1.79 0.41", "H -3.67 -0.65 0.82", "H -3.44 -1.16 -0.87", "H 0.21 2.98 2.39", "H 0.60 4.27 1.25", "H 1.72 3.89 2.55", "H 2.58 2.89 0.45", "H 2.14 1.64 1.60", "H 0.12 3.65 -0.85", "H -0.03 2.26 -1.91", "H 1.56 2.98 -1.65", "C -1.10 0.43 3.84", "C -0.86 -0.76 2.91", "N 0.22 -0.54 1.95", "H -1.41 1.30 3.25", "H -0.21 0.70 4.40", "H -1.89 0.20 4.55", "H -0.63 -1.65 3.52", "H -1.78 -0.97 2.37", "H 2.32 -0.53 1.84", "H 1.66 -1.62 3.06", "H 1.68 0.12 3.34", "C 0.04 -2.78 -0.78", "H 4.46 -2.37 0.22", "H 3.65 -0.82 -0.06", "H 3.99 -1.94 -1.39", "H 2.13 -2.62 0.98", "H 2.39 -3.60 -0.46", "H 0.24 -3.71 -1.31", "H -0.81 -2.30 -1.27", "H -0.23 -3.03 0.26", "F 2.76 0.41 -2.20", "Hf -0.85 1.97 -5.51", "Hf 2.21 3.24 -5.03", "Hf -0.99 -1.49 -5.17", "O 0.92 -1.65 -4.52", "Hf -0.03 0.00 -8.08", "Hf 1.65 -3.40 -5.17", "F 3.66 -1.35 -3.81", "F -1.42 -1.93 -3.35", "F -3.75 -0.27 -2.99", "F -2.27 0.25 -5.02", "F 3.68 -3.72 -4.72", "O 0.17 3.74 -5.77", "O -0.49 2.06 -7.63", "O -1.38 -1.61 -7.31", "F -0.39 4.66 -3.30", "F 0.54 -5.16 -4.39", "F 3.31 1.39 -5.34", "F -1.92 2.51 -3.88", "F 3.58 2.96 -3.55", "F -3.84 -3.31 -2.71", "F -3.58 3.97 -2.73", "O 1.97 0.54 -8.12", "O 1.02 -1.81 -8.10"]}, "run_times": ["the ground state of a slab in VASP, in PBEsol and then r²SCAN and then HSE06, with its answer to a field (181 atoms): 5,924 s on 16 vCPUs (Intel Xeon).", "a core hole of a slab in VASP, in PBEsol and then r²SCAN and then HSE06, 14 runs (181 atoms): 3,819 to 6,966 s each on 16 vCPUs (AMD EPYC, Intel Xeon)."]}